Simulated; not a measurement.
{"formula": "HfVIr", "space_group": "Imma", "property": "plasma frequency and Fermi velocity", "method": {"name": "r²SCAN", "program": "The DFT code and BoltzTraP2 26.3.1", "known_error": "In our tests on 28 metals, its plasma frequencies missed the measured ones by 13% in the median and were mostly too high, most of all in the magnets Fe and FeSn, at 1.7 and 2.6 times the measured."}, "notes": ["BoltzTraP2 interpolated the bands from 343 irreducible k-points. The sums over the Fermi surface are at 300 K, without spin–orbit coupling. The plasma frequency is Drude's, unscreened. All electrons are taken to have one mean free path λ, which isn't calculated. Correlations that make electrons heavier are left out."], "structure": {"cell": {"a": 4.951, "b": 5.421, "c": 7.206}, "sites": [["Hf", "4e", 0, 0.25, 0.6221], ["V", "4c", 0.25, 0.25, 0.25], ["Ir", "4a", 0, 0, 0]], "relaxed_in": "r²SCAN", "starting_structure": "a calculated one, made by putting other elements into a structure from the Materials Project or the Crystallography Open Database and relaxing it with the learned potential PET-OMat"}, "values": {"plasma_frequency_eV": 4.17, "rms_fermi_velocity_1e5_m_per_s": 4.35, "resistivity_times_mean_free_path_1e-16_ohm_m2": 12.6, "lowest_plasma_frequency_eV": 3.59, "highest_plasma_frequency_eV": 4.68, "resistivity_times_mean_free_path_along_best_axis_1e-16_ohm_m2": 9.82, "resistivity_times_mean_free_path_along_worst_axis_1e-16_ohm_m2": 16.7}, "ground_state": {"method": "r²SCAN", "program": "dft", "energy_above_hull_meV_per_atom": 0, "magnetic_order": "none"}, "notes_on_the_results": {"notes": ["The plasma frequency is 4.68 eV along a, 4.16 along c and 3.59 along b, with a root mean square of 4.17. On their own k-mesh, these sums have 0.57 states per eV and atom at the Fermi level.", "The resistivity times λ is 9.82 × 10⁻¹⁶ Ω m² along a, 13.1 along c and 16.7 along b, with a harmonic mean of 12.6."]}, "run_times": {"this_property": ["r²SCAN single point with band energies (6 atoms, 8×8×8 k-mesh, bands at 140 k-points): 23 s on 4 vCPUs (AMD EPYC).", "r²SCAN single point with band energies, 2 runs (6 atoms, 8×8×8 k-mesh): 8 s (bands at 343 k-points) and 10 s (bands at 320 k-points) on 16 vCPUs (AMD EPYC).", "BoltzTraP2, band interpolation and Boltzmann transport, 2 runs (6 atoms, 6 bands): 4 s (140 irreducible k-points) and 5 s (343 irreducible k-points) on 4 vCPUs (AMD EPYC).", "Together these used 6.9 vCPU-minutes."]}}